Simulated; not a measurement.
{"formula": "Sr11Au4In9", "space_group": "Cmmm", "property": "Bader charges", "method": {"name": "r²SCAN, with Bader's analysis of the density", "program": "our DFT code", "known_error": "In our tests on over 100 crystals, our DFT code's and VASP's mean charges of an element differed by 0.01 e in the median, and by about 0.3 e at most, in perchlorates, where our DFT code's match a calculation with all the electrons."}, "notes": ["Sites are numbered by element in the order of the structure's list, and are given only where an element's atoms differ by 0.05 e or more.", "A Bader charge is not an oxidation state: in a salt it's usually smaller, and in an alloy it also counts how the atoms share the space.", "Our own script averages the atoms' charges, and gives any maximum of the density on a bond between two like atoms of a non-metal or metalloid to those atoms.", "Electrons between the atoms, as in an electride, count as an atom's unless the density has a maximum there.", "The values leave out spin–orbit coupling."], "values": {"mean_charges_e": {"Sr": 1.3, "Au": -1.33, "In": -1.0}, "charges_of_unlike_sites_e": {"Sr1": 1.26, "Sr2": 1.36, "Sr3": 1.26, "Sr4": 1.36, "Sr5": 1.28, "In1": -0.71, "In2": -1.04, "In3": -1.03}, "mean_basin_volumes_Å3": {"Sr": 21.1, "Au": 33.3, "In": 41.0}}, "structure": {"cell": {"a": 15.728, "b": 23.675, "c": 3.944}, "sites": [["Sr", "2a", 0, 0, 0], ["Sr", "4g", 0.3094, 0, 0], ["Sr", "4i", 0, 0.1625, 0], ["Sr", "4i", 0, 0.3753, 0], ["Sr", "8p", 0.2366, 0.1741, 0], ["Au", "8q", 0.1566, 0.3967, 0.5], ["In", "2c", 0.5, 0, 0.5], ["In", "8q", 0.0978, 0.2692, 0.5], ["In", "8q", 0.151, 0.0677, 0.5]], "relaxed_in": "r²SCAN", "starting_structure": "a calculated one from the Alexandria database"}, "ground_state": {"method": "r²SCAN", "program": "our DFT code", "energy_above_hull_meV_per_atom": 33, "magnetic_order": "none"}, "run_times": {"this_property": ["Our DFT code, r²SCAN single point with Bader charges (24 atoms, 168 k-points): 39 s on 16 vCPUs (Intel Xeon)."]}}